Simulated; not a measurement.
{"formula": "BaCr(PO4)2", "space_group": "P-3", "property": "band gap and magnetic moments under pressure", "method": {"name": "r²SCAN+U (U = 1 eV on Cr), from cells of slightly less and more volume with the shape and atoms relaxed, at 0 K", "program": "dft", "known_error": "In our tests of r²SCAN on nine mostly stiff crystals without moments, the gap's dE/d ln V was on average 1.0 eV from the measured one and its dE/dP 7 meV per GPa, though a soft crystal's error per GPa can be many times that, and those tests say nothing of a magnet's slopes."}, "notes": ["The remaining notes are on the crystal's structure and ground state.", "r²SCAN+U can choose the wrong magnetic order, or give one to a crystal that really has none."], "caution": "Some of these results are doubtful; see the notes after them.", "values": {"gap_slope_with_pressure_meV_per_GPa": 20.3, "gap_slope_with_log_volume_eV": -1.21, "least_direct_gap_slope_with_log_volume_eV": -0.96, "log_moment_slope_with_log_volume": 0.24, "hydrostatic_bulk_modulus_GPa": 59.8}, "structure": {"cell": {"a": 4.84, "c": 7.595}, "sites": [["Ba", "1a", 0, 0, 0], ["Cr", "1b", 0, 0, 0.5], ["P", "2d", "1/3", "2/3", 0.2868], ["O", "2d", "1/3", "2/3", 0.087], ["O", "6g", 0.0607, 0.3406, 0.3506]], "relaxed_in": "r²SCAN+U (U = 1 eV on Cr)", "starting_structure": "a calculated one from the Alexandria database"}, "ground_state": {"method": "r²SCAN+U", "program": "dft", "energy_above_hull_meV_per_atom": 16, "band_gap_eV": 0.4, "magnetic_order": "ferromagnetic", "kind_of_order_is_decided_in_this_method": false}, "notes_on_the_results": {"notes": ["With 2% less and more volume (steps of 0.02 in ln V), and the shape and atoms relaxed, in the same magnetic order, the pressure changes by +1.26 and −1.14 GPa, which is a bulk modulus of 59.8 GPa. Each 1% of volume changes a by 0.28% and c by 0.43%.", "The r²SCAN+U gap changes by +23 meV when squeezed and by −25 meV when stretched, so dE/d ln V is −1.21 eV and dE/dP is 20.3 meV per GPa.", "The least direct gap changes by +19 meV when squeezed and by −19 meV when stretched, so its dE/d ln V is −0.96 eV and its dE/dP is 16.0 meV per GPa.", "The integral of the spin density's size, which is 0.20 μB per atom, changes by −0.47% when squeezed and by +0.48% when stretched, so d ln m/d ln V is 0.24. The net moment doesn't change.", "A slope of under 1 eV in the volume is within the method's error, so even its sign is unsure.", "The remaining notes are on the crystal's structure and ground state.", "Another structure of this formula, one from OQMD in space group C2/m, lies 9 meV per atom below the crystal.", "The magnetic order is undecided, since the lowest states are too close to rank with confidence.", "In our tests on oxides of tetravalent or pentavalent Cr, so narrow a gap in r²SCAN with a U was typically a quarter of HSE06's. So it may be several times too narrow, though the only one that we could set against measurement was too wide."]}, "run_times": {"this_property": ["r²SCAN+U relaxation in a fixed cell, 7 runs (12 atoms, 288 k-points, spin-polarised): from 9 s (2 steps) to 24 s (4 steps) on 16 vCPUs (AMD EPYC), summing to 2.0 min.", "r²SCAN+U single point with band energies, 3 runs (12 atoms, 288 k-points, bands at 49 k-points, spin-polarised): 12 to 13 s each on 16 vCPUs (AMD EPYC), summing to 38 s.", "Together these used 42 vCPU-minutes."]}}